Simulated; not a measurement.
{"formula": "LaZn", "space_group": "Pm-3m", "property": "electron–phonon coupling and superconductivity", "method": {"name": "An attempt at harmonic phonons and their coupling to the electrons by linear response in r²SCAN, without spin–orbit coupling", "program": "dft", "known_error": "In our tests, several metals that have been made had an imaginary phonon in PBEsol, and of the 48 that didn't, three had one in r²SCAN."}, "values": {"electron_phonon_coupling_lambda": null, "superconducting_temperature_K": null}, "structure": {"cell": {"a": 3.753}, "sites": [["La", "1a", 0, 0, 0], ["Zn", "1b", 0.5, 0.5, 0.5]], "relaxed_in": "r²SCAN", "starting_structure": "a measured one from the Crystallography Open Database"}, "ground_state": {"method": "r²SCAN", "program": "dft", "energy_above_hull_meV_per_atom": 0, "magnetic_order": "none"}, "notes_on_the_results": {"notes": ["No value is given. In r²SCAN it has an imaginary harmonic phonon, of 2.3i meV at q = (0.5, 0.5, 0) in the reciprocal axes of the cell that is given. The crystal may distort, or be held by its atoms' own motion, or the functional may be wrong. A mode this small can also come from too few k-points. Over the two modes of that frequency, Zn has 74% of the atoms' mean square displacement and La 26%. Of the mean square motion between Zn and its nearest neighbours (La), 4% is along the bonds and the rest across them. There were 3 runs, in which the phonons' mesh, the k-points and the Fermi surface's mesh stood for supercells of the following widths. At 16, 48 and 117 Å, some phonons came out imaginary between the calculated wavevectors. At 19, 38 and 135 Å, the same happened. At 21, 42 and 138 Å, a calculated phonon was imaginary, at 2.3i meV."]}, "run_times": {"this_property": ["r²SCAN single point (2 atoms, 256 k-points): 4 s on 4 vCPUs (Intel Xeon Platinum 8488C).", "r²SCAN relaxation, 2 runs (2 atoms, 3 steps): 4 s (13×13×13 k-mesh) and 12 s (4,000 k-points) on 4 vCPUs.", "r²SCAN DFPT electron–phonon coupling with its ground state, Boltzmann resistivity and Eliashberg equations, completed despite an imaginary phonon, 3 runs (2 atoms): from 3.1 min (10×10×10 k-mesh, 5×5×5 q-mesh, 36×36×36 fine k- and q-mesh) to 4.5 min (1,024 k-points, 128-point q-mesh, 35,152-point fine k- and q-mesh) on 16 vCPUs, summing to 11 min.", "Together these used 3.0 vCPU-hours."]}}